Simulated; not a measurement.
{"formula": "W3MoSe4S4", "space_group": "P-6m2", "property": "large polarons", "method": {"name": "r²SCAN+rVV10, by Fröhlich's model and Feynman's solution of it, from the band masses, the Born charges and the vibrations at Γ, with the response to a field in r²SCAN", "program": "dft", "known_error": "In our tests on six simple semiconductors and halides, the electrons' coupling lay within 20% of the value that follows from measurements in five (listed by Devreese, arXiv:cond-mat/0004497) and was half of it in CuCl (whose measured phonon we took from memory), and holes, edges of d or f bands and compounds of Pb, Bi or Po weren't tested."}, "notes": ["Spin–orbit coupling is left out. Where an edge is made of the levels of W or Se, other than s levels, it can change that carrier's mass severalfold, and the other values change with the mass.", "Masses are in electron masses, at the polar phonons' energy from each band edge, and α is the Fröhlich coupling. The model leaves out short-range forces, which can trap a carrier whatever its α.", "The remaining notes are on the crystal's structure and ground state.", "With spin–orbit coupling a gap in r²SCAN+rVV10 is usually too narrow, so it needn't be nearer the real one than the gap without."], "caution": "Some of these results are doubtful; see the notes after them.", "structure": {"cell": {"a": 3.232, "c": 25.639}, "sites": [["W", "1a", 0, 0, 0], ["W", "2h", "1/3", "2/3", 0.2501], ["Mo", "1b", 0, 0, 0.5], ["Se", "2h", "1/3", "2/3", 0.0659], ["Se", "2h", "1/3", "2/3", 0.4344], ["S", "2g", 0, 0, 0.19], ["S", "2g", 0, 0, 0.3103]], "relaxed_in": "r²SCAN+rVV10", "starting_structure": "a calculated one from the Alexandria database"}, "values": {"electron_frohlich_coupling": null, "electron_polaron_binding_meV": null, "electron_polaron_mass_m_e": null, "hole_frohlich_coupling": 0.016, "hole_polaron_binding_meV": 0.59, "hole_polaron_mass_m_e": 0.85, "mean_longitudinal_polar_phonon_meV": 36}, "ground_state": {"method": "r²SCAN+rVV10", "program": "dft", "energy_above_hull_meV_per_atom": 14, "magnetic_order": "none"}, "notes_on_the_results": {"notes": ["ε∞ is 11.57 and ε₀ is 11.7, and 1/ε∞ − 1/ε₀, as a mean over directions, is 0.000930. The longitudinal polar modes that screen most lie between 31 and 43 meV.", "Electrons, at K: by our interpolation, one of their bands is flat, or curves the other way, in some direction, so no mass is given, and the model isn't applied.", "Holes, at Γ: the conductivity mass is 0.85, and α uses ⟨√m⟩² = 0.80. Summed over the polar modes, α is 0.02, and with a mean phonon of 36 meV the length √(ħ/2mω) is 11.5 Å. The polaron is bound by 0.59 meV, and its mass is 0.85. Another valley at K, 0.12 eV further from the gap, is left out.", "Each band within 0.12 eV of an edge is calculated out to 0.4 Å⁻¹ from it, and interpolated smoothly between the calculated directions. The conductivity mass is from the carriers' mean squared speed in those bands, by Boltzmann's weights. Their kT is set to two fifths of the phonons' energy, so that a parabolic band's current would be carried at that energy.", "For the coupling and the range of masses, a band is taken as a parabola in each direction, which understates α and the polaron's mass where it flattens further out. Where it doesn't reach the phonons' energy, the parabola is fitted where it comes nearest to that, and is rough. In the coupling, a split-off band counts by its Boltzmann factor at 300 K, or is left out if it's over 0.04 eV away and flat in some direction. A polaron's mass is the conductivity mass times the factor that Feynman's whole solution gives for the ellipsoid that best fits its band.", "The lowest vibration at Γ, at 16 cm⁻¹, is too near zero to tell whether the crystal would distort.", "With so narrow a calculated gap, ε∞ and a light band's mass can be far off, and the polarons' values with them.", "The remaining notes are on the crystal's structure and ground state.", "The crystal's relaxation began in space group P3m1 with 12 atoms in the primitive cell, and ended within 0.03 Å of the higher symmetry of space group P-6m2.", "At its size, the gap in r²SCAN+rVV10 is typically 20 to 40% too narrow, by our tests, and can be under half the real one."]}, "run_times": {"this_property": ["r²SCAN+rVV10 finite-difference Γ-point phonons with their ground state (12 atoms, 200 k-points): 3.2 min on 16 vCPUs (Intel Xeon).", "r²SCAN DFPT permittivity and Born charges with their ground state (12 atoms, 200 k-points, further k-points of its own for the field's response): 44 s on 16 vCPUs (AMD EPYC).", "r²SCAN+rVV10 single point with band energies, 2 runs (12 atoms, 200 k-points): 6 s (bands at 42 k-points) and 14 s (bands at 56 k-points) on 16 vCPUs.", "r²SCAN+rVV10 single point with band energies, 3 runs (12 atoms, 200 k-points): from 21 s (bands at 1 k-point) to 28 s (bands at 19 k-points) on 4 vCPUs (Intel Xeon), summing to 76 s.", "r²SCAN+rVV10 single point with band energies (12 atoms, 200 k-points, bands at 169 k-points): 2.7 min on 4 vCPUs (Intel Xeon).", "Together these used 85 vCPU-minutes."]}}